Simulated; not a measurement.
{"material": "amorphous SiO₂/largely crystalline HfO₂ with an oxide layer of 75% Sc and 25% Sm", "family": "dipole layers between amorphous silica and largely crystalline hafnia", "design": {"dopant": "Sm", "codopant": "Sc", "share": 75}, "added_cations_1e14_per_cm2": {"Sc": 5.44, "Sm": 1.81}, "method": "Learned potentials made this structure. NEP89 quenched the two films, and PET-MAD relaxed them, and then, with every mass set to 25 u, melted the middle of the stack at 5000 K, held it at 3200 K for 4.5 ps, cooled it to 1400 K in 9 ps and then to 100 K, and relaxed it. r²SCAN in our DFT code at 500 eV (PAW, Γ point, dipole correction) then relaxed it for up to 12 steps, towards 0.12 eV/Å. Atoms tagged 0 stayed where the potentials put them, and those tagged 2 moved as one body. The undoped stacks' and crystalline oxides' values were calculated beforehand in our DFT code, with the same PAW files. A threshold shift is the vacuum step of a blank, which is the same stack with a layer of HfO₂, less this stack's. The learned potential is poor for open 4f shells, so it melted Y in place of Sm, and only the DFT relaxation tells the two apart. There Sm is trivalent, with its 4f electrons held in the core, so their levels are left out of the gap.", "check_against_measurements": "This method missed its check: for six elements, differences between mean shifts were 0.32 V off, where 0.25 was allowed and predicting no change gives 0.44. That supports a large change's direction, and not its size. The other quantities are unchecked. Measured with Sc alone, in other stacks: −0.05 V for a whole film of its oxide, with fixed charge taken out (Adachi et al., ECS Transactions 11(4), 157, 2007). No measured shift was compared for Sm.", "limits": "There is no silicon channel, gate metal or fixed charge, and the layer was put at the interface by hand. The potentials have no explicit long-range electrostatics. PET-MAD's energies favour large dipoles more than r²SCAN's do, so it probably exaggerates differences between layers. The slab's free faces can set its gap. The melt's height is fixed by an assumed volume for each oxide, which the added thickness mostly repeats.", "note": "This is one small glass. Its step scatters from glass to glass by 0.6 to 1.2 V, depending on the layer, so only the mean of many is a prediction. A state's shares are as our DFT code divides it among the atoms, and another division would give other shares.", "caution": "Some of these results are doubtful; see the notes after them.", "zero_of_the_shifts": "The blank only adds HfO₂ to HfO₂, which should shift nothing, yet its vacuum step lies 0.26 ± 0.05 V from that of the stack with no layer, for an unknown cause. So the zero of these shifts is unsure by about that much, and those from the blank were mostly more negative than the measured ones. This layer's mean shift is negative from the blank and positive from the stack with no layer, so the calculation doesn't show which way it moves a threshold.", "threshold_shift_of_all_cells_V": {"mean": -0.193, "standard_error": 0.064, "cells": 128, "mean_from_the_stack_with_no_layer": 0.072}, "r2SCAN": {"vacuum_step_hafnia_less_silica_eV": -2.087, "slab_gap_eV": 3.929, "highest_filled_state_shares": {"O": 0.94, "Si": 0.01, "Hf": 0.03, "Sc": 0.0, "Sm": 0.01}, "lowest_empty_state_shares": {"O": 0.39, "Si": 0.0, "Hf": 0.6, "Sc": 0.01, "Sm": 0.0}, "threshold_shift_V": 0.407, "largest_force_left_eV_per_angstrom": 0.104, "dopants": {"Sc": {"effective_coordination_number": 5.18, "oxygen_bond_angstrom": 2.084, "share_of_its_oxygens_on_Si": 0.27, "share_of_its_oxygens_on_Hf": 0.69}, "Sm": {"effective_coordination_number": 5.4, "oxygen_bond_angstrom": 2.326, "share_of_its_oxygens_on_Si": 0.3, "share_of_its_oxygens_on_Hf": 0.7}}, "Si_O_Si_bridges": 42, "oxygens_on_one_Si": 12, "O_O_bonds": 0}, "structure_from_the_learned_potentials": {"cell_angstrom": [10.5, 10.5, 29.0], "elements": "O O Si O O Si O Si Si O O O Si O O O O O O O O O O Si O O O O O Si Si O Si Si O O O O Si O O O O Si Si O Si Si Si O O Si Si O Si O O O Si O O O Si O Si O O Si O O O Si O O Hf O O O Hf O Hf O O O O O O Hf O O Hf O O O O O Hf O Hf O Hf O Hf O Hf Hf O Hf Hf Hf O Hf O O Hf O O Hf O Hf O Hf O O O O O O O O Hf Hf O Hf O O O O Hf O Hf O O O O Sc Sc O Sm O Sc Sc Sc O O O O O O O O Sm Sc O", "tags": "10111001000001111011110001100110010111100010001010000010110100100001101012122121121112211211112112221122221222212121212211221221111211122221121211111111111111111111", "positions_angstrom": [[7.148, 8.229, 11.842], [4.267, 9.809, 9.041], [4.995, 1.469, 11.041], [5.397, 9.653, 17.92], [3.111, 5.683, 11.389], [1.011, 0.326, 6.994], [6.202, 9.382, 7.12], [8.029, 1.127, 10.692], [4.406, 6.244, 7.462], [1.91, 1.123, 5.892], [3.037, 5.492, 7.853], [6.726, 3.792, 5.433], [10.164, 8.204, 6.881], [0.954, 6.28, 10.351], [8.329, 1.636, 12.162], [5.403, 2.735, 11.968], [7.655, 4.366, 12.827], [7.624, 4.59, 7.851], [2.344, 9.936, 10.885], [4.315, 0.546, 12.256], [6.389, 0.96, 10.388], [3.719, 1.482, 10.003], [8.337, 10.475, 8.111], [10.288, 6.881, 9.422], [7.386, 8.302, 9.159], [1.936, 3.976, 9.611], [8.627, 10.082, 10.658], [5.408, 3.419, 7.714], [9.9, 5.67, 8.416], [2.648, 0.188, 12.315], [6.196, 8.107, 13.131], [10.489, 1.35, 7.699], [3.357, 1.663, 6.419], [1.745, 4.973, 10.877], [8.288, 2.269, 6.779], [6.632, 1.819, 14.637], [9.185, 9.878, 14.633], [3.28, 5.939, 14.086], [8.118, 8.539, 10.592], [9.252, 4.658, 5.929], [2.946, 2.609, 7.7], [0.332, 9.541, 6.268], [2.604, 9.981, 13.733], [2.288, 4.052, 8.028], [7.985, 3.82, 6.46], [8.599, 2.178, 9.415], [6.33, 4.09, 11.917], [4.647, 9.438, 7.5], [2.935, 0.068, 9.506], [0.233, 6.815, 6.246], [1.908, 10.267, 8.218], [6.268, 4.406, 8.704], [8.918, 1.454, 8.017], [4.84, 5.424, 6.096], [1.278, 2.787, 13.091], [10.433, 8.205, 8.495], [1.728, 1.512, 12.181], [6.555, 4.164, 10.279], [7.622, 9.087, 7.774], [9.253, 7.383, 10.588], [4.16, 0.255, 6.647], [5.475, 5.844, 8.671], [9.745, 8.882, 15.73], [4.175, 7.852, 7.253], [10.364, 5.351, 6.884], [8.543, 8.26, 6.721], [1.026, 4.237, 7.027], [4.013, 6.089, 12.641], [4.703, 7.579, 12.672], [4.233, 2.712, 5.502], [5.315, 5.149, 12.591], [5.255, 3.833, 6.118], [7.966, 0.621, 19.047], [6.635, 0.876, 23.507], [6.891, 2.407, 19.462], [6.638, 4.376, 23.517], [1.384, 0.874, 23.508], [8.662, 1.7, 16.232], [2.679, 9.617, 23.139], [8.951, 7.501, 16.15], [6.716, 6.31, 19.399], [9.405, 2.624, 21.748], [7.881, 8.089, 19.324], [0.398, 2.676, 17.876], [0.957, 0.714, 16.35], [9.076, 7.876, 23.56], [6.683, 6.123, 21.555], [1.615, 2.54, 15.969], [5.687, 2.351, 17.847], [6.68, 9.626, 21.55], [4.374, 4.332, 18.008], [2.713, 7.762, 19.565], [8.362, 4.533, 15.97], [5.447, 7.886, 19.949], [6.684, 2.632, 21.553], [0.443, 6.212, 17.787], [9.764, 4.427, 17.608], [1.432, 6.12, 21.555], [2.682, 2.62, 23.141], [6.636, 7.877, 23.509], [9.482, 7.588, 18.238], [2.956, 4.282, 19.678], [7.931, 9.623, 23.134], [4.152, 9.619, 21.748], [0.018, 0.874, 22.034], [7.932, 2.622, 23.138], [5.815, 4.365, 19.675], [7.932, 6.123, 23.14], [2.68, 6.118, 23.143], [0.017, 7.873, 22.034], [3.825, 7.87, 23.565], [4.135, 0.79, 17.975], [3.83, 4.368, 23.567], [2.87, 0.994, 19.572], [5.266, 7.87, 22.038], [0.183, 7.975, 19.827], [4.154, 6.12, 21.755], [9.644, 1.038, 17.801], [1.383, 7.87, 23.51], [0.02, 4.373, 22.038], [3.012, 2.748, 17.565], [1.783, 5.991, 19.379], [9.076, 0.87, 23.559], [9.403, 9.624, 21.742], [2.458, 2.98, 14.212], [3.824, 0.865, 23.561], [1.434, 2.63, 21.554], [3.633, 7.947, 16.042], [0.319, 4.405, 19.806], [0.267, 0.849, 19.761], [6.626, 9.642, 19.463], [5.271, 4.372, 22.042], [3.07, 5.83, 17.647], [1.695, 2.634, 19.47], [5.507, 0.873, 19.943], [4.156, 2.623, 21.754], [1.43, 9.621, 21.551], [9.08, 4.371, 23.561], [5.266, 0.87, 22.035], [3.922, 0.716, 15.928], [8.427, 5.597, 14.267], [1.387, 4.373, 23.516], [8.393, 3.09, 18.412], [9.404, 6.123, 21.751], [9.707, 9.502, 17.356], [2.423, 9.67, 15.731], [5.101, 0.63, 14.28], [2.777, 9.684, 17.824], [1.417, 6.272, 15.334], [1.126, 4.082, 12.09], [1.678, 9.639, 19.539], [8.749, 1.272, 14.12], [6.95, 2.954, 16.205], [0.804, 8.41, 15.555], [0.697, 4.328, 16.09], [5.57, 6.392, 17.783], [6.006, 9.443, 13.983], [5.274, 4.306, 16.183], [6.817, 6.942, 14.163], [0.004, 2.409, 14.039], [10.222, 6.08, 13.995], [5.029, 6.377, 15.501], [4.02, 7.956, 18.061], [8.465, 5.795, 18.542]]}, "structure_after_r2SCAN": {"cell_angstrom": [10.5, 10.5, 29.0], "elements": "O O Si O O Si O Si Si O O O Si O O O O O O O O O O Si O O O O O Si Si O Si Si O O O O Si O O O O Si Si O Si Si Si O O Si Si O Si O O O Si O O O Si O Si O O Si O O O Si O O Hf O O O Hf O Hf O O O O O O Hf O O Hf O O O O O Hf O Hf O Hf O Hf O Hf Hf O Hf Hf Hf O Hf O O Hf O O Hf O Hf O Hf O O O O O O O O Hf Hf O Hf O O O O Hf O Hf O O O O Sc Sc O Sm O Sc Sc Sc O O O O O O O O Sm Sc O", "tags": "10111001000001111011110001100110010111100010001010000010110100100001101012122121121112211211112112221122221222212121212211221221111211122221121211111111111111111111", "positions_angstrom": [[7.094, 8.414, 11.757], [4.267, 9.809, 9.041], [4.958, 1.473, 10.995], [5.148, 9.722, 17.65], [3.175, 5.601, 11.167], [1.011, 0.326, 6.994], [6.202, 9.382, 7.12], [7.991, 1.15, 10.644], [4.406, 6.244, 7.462], [1.91, 1.123, 5.892], [3.037, 5.492, 7.853], [6.726, 3.792, 5.433], [10.164, 8.204, 6.881], [0.974, 6.318, 10.335], [8.217, 1.743, 12.088], [5.344, 2.74, 11.928], [7.616, 4.38, 12.789], [7.624, 4.59, 7.851], [2.286, 9.922, 10.806], [4.223, 0.557, 12.186], [6.352, 0.949, 10.355], [3.691, 1.494, 9.949], [8.337, 10.475, 8.111], [10.288, 6.881, 9.422], [7.386, 8.302, 9.159], [1.855, 3.94, 9.578], [8.662, 10.138, 10.633], [5.408, 3.419, 7.714], [9.9, 5.67, 8.416], [2.551, 0.217, 12.198], [6.082, 8.214, 12.972], [10.489, 1.35, 7.699], [3.357, 1.663, 6.419], [1.729, 4.977, 10.805], [8.288, 2.269, 6.779], [6.471, 1.839, 14.524], [8.914, 9.925, 14.396], [3.184, 5.984, 13.838], [8.143, 8.598, 10.561], [9.252, 4.658, 5.929], [2.946, 2.609, 7.7], [0.332, 9.541, 6.268], [2.393, 10.017, 13.596], [2.288, 4.052, 8.028], [7.985, 3.82, 6.46], [8.599, 2.178, 9.415], [6.304, 4.079, 11.887], [4.647, 9.438, 7.5], [2.931, 0.073, 9.469], [0.233, 6.815, 6.246], [1.908, 10.267, 8.218], [6.268, 4.406, 8.704], [8.918, 1.454, 8.017], [4.84, 5.424, 6.096], [1.265, 2.807, 12.966], [10.433, 8.205, 8.495], [1.695, 1.578, 12.005], [6.556, 4.138, 10.263], [7.622, 9.087, 7.774], [9.254, 7.415, 10.591], [4.16, 0.255, 6.647], [5.475, 5.844, 8.671], [9.464, 8.934, 15.498], [4.175, 7.852, 7.253], [10.364, 5.351, 6.884], [8.543, 8.26, 6.721], [1.026, 4.237, 7.027], [3.987, 6.103, 12.438], [4.642, 7.608, 12.438], [4.233, 2.712, 5.502], [5.294, 5.169, 12.531], [5.255, 3.833, 6.118], [7.673, 0.713, 18.794], [6.32, 0.96, 23.245], [6.604, 2.483, 19.209], [6.324, 4.46, 23.255], [1.069, 0.958, 23.246], [8.544, 1.866, 16.018], [2.365, 9.7, 22.876], [8.7, 7.518, 15.87], [6.436, 6.386, 19.158], [9.09, 2.708, 21.486], [7.587, 8.157, 19.07], [0.126, 2.748, 17.685], [0.703, 0.738, 16.28], [8.762, 7.96, 23.298], [6.368, 6.206, 21.293], [1.31, 2.57, 15.761], [5.424, 2.41, 17.598], [6.365, 9.71, 21.288], [4.102, 4.397, 17.76], [2.419, 7.816, 19.332], [8.14, 4.64, 15.77], [5.149, 7.977, 19.694], [6.37, 2.716, 21.291], [0.159, 6.281, 17.564], [9.504, 4.49, 17.386], [1.117, 6.204, 21.293], [2.367, 2.704, 22.879], [6.321, 7.961, 23.246], [9.192, 7.647, 17.995], [2.682, 4.365, 19.462], [7.617, 9.706, 22.872], [3.837, 9.702, 21.486], [-0.297, 0.958, 21.772], [7.618, 2.706, 22.876], [5.518, 4.439, 19.426], [7.618, 6.207, 22.878], [2.366, 6.202, 22.881], [-0.298, 7.957, 21.772], [3.51, 7.954, 23.303], [3.875, 0.87, 17.778], [3.515, 4.452, 23.305], [2.569, 1.063, 19.36], [4.951, 7.954, 21.775], [-0.125, 8.068, 19.572], [3.84, 6.204, 21.492], [9.402, 1.076, 17.599], [1.069, 7.954, 23.248], [-0.294, 4.457, 21.776], [2.752, 2.81, 17.364], [1.5, 6.052, 19.14], [8.762, 0.954, 23.297], [9.089, 9.708, 21.48], [2.408, 2.976, 14.122], [3.51, 0.949, 23.299], [1.12, 2.714, 21.292], [3.31, 7.987, 15.838], [0.025, 4.489, 19.57], [-0.037, 0.907, 19.521], [6.354, 9.719, 19.199], [4.956, 4.456, 21.78], [2.762, 5.863, 17.394], [1.442, 2.719, 19.233], [5.203, 0.94, 19.682], [3.842, 2.707, 21.492], [1.116, 9.705, 21.289], [8.765, 4.455, 23.299], [4.951, 0.954, 21.773], [3.653, 0.774, 15.761], [8.346, 5.754, 14.12], [1.073, 4.457, 23.254], [8.062, 3.21, 18.155], [9.09, 6.207, 21.489], [9.318, 9.555, 17.1], [2.164, 9.736, 15.571], [4.92, 0.691, 14.198], [2.548, 9.74, 17.644], [1.342, 6.365, 15.196], [1.098, 4.145, 12.05], [1.387, 9.705, 19.293], [8.604, 1.355, 14.001], [6.751, 3.07, 16.018], [0.533, 8.518, 15.404], [0.451, 4.367, 15.885], [5.267, 6.472, 17.576], [5.769, 9.456, 13.924], [5.074, 4.382, 15.991], [6.747, 7.05, 13.94], [-0.002, 2.368, 13.914], [10.119, 6.21, 13.78], [4.929, 6.505, 15.265], [3.754, 8.032, 17.856], [8.172, 5.875, 18.292]]}, "notes_on_the_results": {"known_limit": "Where our DFT code holds a lanthanide's 4f shell in the core, it uses pslibrary's PAW files with an added f projector. That projector was set by agreement with VASP, so a repeat in VASP isn't wholly independent. "}, "run_times": ["melt and quench of 2 cells with the learned potential PET-MAD, 64 runs (164 atoms): 2,531 to 5,647 s each on 4 vCPUs (AMD EPYC, Intel Xeon).", "r²SCAN relaxation in our DFT code, 128 runs (164 atoms): 131 to 772 s each on 16 vCPUs (AMD EPYC, Intel Xeon).", "HSE06 single point in our DFT code, 4 runs (164 atoms): 539 to 1,003 s each on 16 vCPUs (AMD EPYC, Intel Xeon)."]}